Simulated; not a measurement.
{"property": "hyperfine couplings of a paramagnetic defect, as ESR and ENDOR would see them", "host": "bixbyite In₂O₃", "formula": "In2O3", "defect": "N on a site of O next to N on a site of O", "symbol": "N_O–N_O", "charge": 3, "spin_S": "1/2", "method": "Every coupling is calculated by DFT, and not measured, in the plane-wave PAW program VASP 6.6.1 (a patched build), with the tensors as in Szász, Hornos, Marsman and Gali (Phys. Rev. B 88, 075202). Each is under its method's name: the screened hybrid HSE06; DD-PBE0, an unscreened hybrid with a share of 1/ε∞ = 0.232 of exact exchange (with ε∞ from r²SCAN in our DFT code); the meta-GGA r²SCAN; or the GGA PBEsol. With less exact exchange a trapped carrier tends to spread further. The cell has 160 sites, on r²SCAN's lattice from our DFT code, with one mean-value k-point, a cutoff of 400 eV and the PAW files In_d, N and O. The starting structure and the spin came from an earlier search over sites, shapes and spins, in r²SCAN and HSE06 in our DFT code. HSE06 relaxed it at that spin, aiming at forces under 0.05 eV/Å. Each method was then made self-consistent at that one structure and spin, from HSE06's orbitals. To show the one k-point's error, which is probably smaller in the hybrids, PBEsol was also run on a 2×2×2 Monkhorst–Pack mesh. The contact term includes VASP's perturbative term for the core's polarisation at N and O, which VASP finds with a GGA's potential in every method. It leaves out the frozen core's polarisation at In. The calculation is scalar-relativistic, with no spin–orbit coupling, and so has no g shift and no orbital term. It has no vibrations either. Nuclear spins, moments and abundances are from EasySpin's table, after Stone (IAEA INDC(NDS)-0658 and 0650).", "lab_check": "For nuclei other than transition-metal guests' own, the method passed its check against 73 measured couplings of 45 centres: HSE06's median error in a coupling's size was 7%, with 65 within 30%. DD-PBE0's was 7%, r²SCAN's 10% and PBEsol's 19%. HSE06's median error in 16 measured quadrupole couplings' sizes was 8%, and 58 of 71 centres had the point group of their source's model. Signs weren't checked, and many of the measured values were read from abstracts or from others' tables. Another 8 measured centres have no finished calculation.", "known_error": "In tests in HSE06 on a few centres, the largest coupling of the atom with the most spin changed by up to 7% in a cell twice as large (5 centres, in SiC, AlN, Si₃N₄ and HfO₂), by up to 3% with a higher cutoff and finer grids (9 centres), and by under 1% when relaxed further (10). In the first two of those tests, weaker couplings changed by up to 11% and 6%. All of those were at the Γ point. For five more centres in smaller cells of InGaZnO₄, In₂O₃ and ZnO, three of them at a mean-value point, the higher cutoff and finer grids changed none by over 4%. In narrower gaps the spin reaches further, and the errors are larger: for Se⁺ in Si, in PBEsol, 512 sites on a mesh changed the nearest Si's coupling by about 20%, and a weaker one by over a factor of two. Each PAW file was tested on a few small radicals or free ions, against all-electron X2C in PySCF in the same functional, with the coupling's operator by our own code. Each isotope below has VASP's error in a for the worst test with s-like spin, and for the worst with pure p or d spin, whose a comes from polarisation alone, where there was such a test. Those errors are percentages of the all-electron HSE06 value, and a positive one lies on the side away from zero. With p or d spin, much of r²SCAN's and PBEsol's difference from HSE06 in a is this error in the core's treatment, so b and the atoms' spins compare the functionals more fairly. The field gradients weren't tested in that way. Quadrupole couplings of B, Zn, Ga, Ge and In may be somewhat off. Searching 61 defects again, with three times the random moves, found a lower state at 7 of their 183 stable charges (4%).", "definitions": "Couplings are for H = S·A·I, with the state's whole spin S, and include the sign of the isotope's magnetic moment. The isotropic part a is the contact term. The axial part b is half of the dipolar principal value of largest size, so an axial tensor has a + 2b along its axis and a − b across it. At g = 2, 28.0 MHz splits a line by 1 mT. Vzz is the electric field gradient's principal value of largest size, and η is |Vxx − Vyy|/|Vzz|. In the methods other than HSE06, b and Vzz are from the principal values whose axes lie nearest to HSE06's. An atom's spin is the net spin, in electrons, of all the space that is nearer to it than to any other atom, so a vacancy's is shared among its neighbours. The parts by angular momentum are those within its PAW sphere, which misses much of a diffuse orbital and can take in some of a neighbour's. Places are in Å from the defect's middle. They and the axes are in the Cartesian frame of the primitive cell below. A small v is a vacancy.", "structure_in_HSE06": {"in_words": "One N lies 0.97 Å from a 4-fold site of O, with 1 N at 1.18 Å, 3 In at 2.34 to 2.85 Å and 2 O at 2.85 to 2.88 Å. One N lies 0.92 Å from a 4-fold site of O, with 1 N at 1.18 Å, 3 In at 2.40 to 2.75 Å and 3 O at 2.82 to 3.05 Å. Those two atoms are 1.18 Å apart.", "atoms_as_element_x_y_z_spin": ["N -0.39 -0.44 -0.02 0.41", "N 0.39 0.44 0.02 0.43", "In -0.23 0.15 -2.28 0.01", "In 2.48 0.36 1.29 0.02", "In -0.14 -2.52 1.26 0.03", "In -0.24 2.81 1.27 0.01", "O 1.26 -1.11 2.21 0.02", "O 1.14 1.68 2.45 0.01", "In -2.90 -0.11 1.30 0.00", "O -1.56 -1.39 2.44 0.01", "O -1.62 1.36 2.11 0.00"]}, "spin_on_all_atoms_by_element": {"HSE06": {"In": 0.07, "N": 0.84, "O": 0.09}, "DD-PBE0": {"In": 0.07, "N": 0.84, "O": 0.09}, "r²SCAN": {"In": 0.07, "N": 0.82, "O": 0.1}, "PBEsol": {"In": 0.1, "N": 0.77, "O": 0.13}, "PBEsol on the mesh": {"In": 0.1, "N": 0.77, "O": 0.13}}, "isotopes": {"¹⁴N": {"I": "1", "γ/2π_MHz/T": 3.078, "Q_barn": 0.02044, "natural_abundance_percent": 99.632, "tests_on_radicals": {"with s-like spin": {"all_electron_a_in_HSE06_MHz": 127, "VASP's_error_percent": {"HSE06": 2, "r²SCAN": 13, "PBEsol": 5}}, "with pure p spin": {"all_electron_a_in_HSE06_MHz": 26.2, "VASP's_error_percent": {"HSE06": 6, "r²SCAN": 67, "PBEsol": 22}}, "VASP's_error_in_b_in_HSE06_percent": 3}}, "¹¹⁵In": {"I": "9/2", "γ/2π_MHz/T": 9.386, "Q_barn": 0.77, "natural_abundance_percent": 95.71, "tests_on_radicals": {"with s-like spin": {"all_electron_a_in_HSE06_MHz": 3007, "VASP's_error_percent": {"HSE06": -3, "r²SCAN": 0, "PBEsol": 1}}, "with pure p spin": {"all_electron_a_in_HSE06_MHz": -489, "VASP's_error_percent": {"HSE06": -3, "r²SCAN": 2, "PBEsol": -2}}, "VASP's_error_in_b_in_HSE06_percent": 0}}, "¹⁷O": {"I": "5/2", "γ/2π_MHz/T": -5.774, "Q_barn": -0.0256, "natural_abundance_percent": 0.038, "tests_on_radicals": {"with s-like spin": {"all_electron_a_in_HSE06_MHz": -275, "VASP's_error_percent": {"HSE06": 3, "r²SCAN": 15, "PBEsol": 6}}, "with pure p spin": {"all_electron_a_in_HSE06_MHz": -58.8, "VASP's_error_percent": {"HSE06": 5, "r²SCAN": 69, "PBEsol": 19}}, "VASP's_error_in_b_in_HSE06_percent": 2}}}, "about_the_shells": "No symmetry was imposed on the runs. The approximate point group has those of the crystal's operations that keep the nearby atoms within 0.07 Å (0.2 Å in a flexible network, if its bonds match), and the main spins and their couplings within 15%, in HSE06 or on a mesh if one was run. Spins and tensors are averaged over it, since the supercell and its k-point often have less symmetry than the defect. Where they split like nuclei by more than that, the group found is too low. A shell is the nuclei of one element that lie about as far from the defect's middle and whose principal values match within about 5% of the largest, by symmetry or by chance. Its values are their mean, and its place, neighbours and axis are those of one of them. Only the defect's own atoms, those with the most spin and the most strongly coupled are given, and none that lies nearly as close to the defect's image in the next cell. The values are for one frozen structure, whose spin can be gathered on fewer atoms than ESR finds. A real centre that hops or tunnels between like distortions shows their average, and one on another of the host's sites may differ.", "approximate_point_group": "C1", "shells": [{"nucleus": "¹⁴N", "count": 1, "role": "the defect's own and the one with the most spin in HSE06", "place_Å": "0.39 0.44 0.02", "neighbours": "1 N at 1.18 Å and 2 In at 2.40 to 2.45 Å", "spin_on_each_atom": {"HSE06": 0.43, "DD-PBE0": 0.429, "r²SCAN": 0.421, "PBEsol": 0.395, "PBEsol on the mesh": 0.393}, "spin_in_its_sphere_in_HSE06": {"s": 0.008, "p": 0.272}, "isotropic_a_MHz": {"HSE06": 8.04, "DD-PBE0": 7.48, "r²SCAN": 17.2, "PBEsol": 3.04, "PBEsol on the mesh": 3.04}, "core's_part_of_a_in_HSE06_MHz": -23.4, "axial_b_MHz": {"HSE06": 24.2, "DD-PBE0": 24.1, "r²SCAN": 23.9, "PBEsol": 21.0, "PBEsol on the mesh": 20.9}, "principal_values_in_HSE06_MHz": [56.4, -16.4, -15.8], "axis_of_b_in_HSE06": "0.57 -0.51 0.65", "quadrupole_coupling_eQVzz/h_MHz": {"HSE06": 5.11, "DD-PBE0": 5.08, "r²SCAN": 4.91, "PBEsol": 4.57, "PBEsol on the mesh": 4.56}, "η_in_HSE06": 0.03}, {"nucleus": "¹⁴N", "count": 1, "role": "the defect's own", "place_Å": "-0.39 -0.44 -0.02", "from_the_nearest_atom_with_the_most_spin_Å": 1.18, "neighbours": "1 N at 1.18 Å and 2 In at 2.34 to 2.45 Å", "spin_on_each_atom": {"HSE06": 0.41, "DD-PBE0": 0.409, "r²SCAN": 0.402, "PBEsol": 0.379, "PBEsol on the mesh": 0.377}, "spin_in_its_sphere_in_HSE06": {"s": 0.007, "p": 0.257}, "isotropic_a_MHz": {"HSE06": 7.16, "DD-PBE0": 6.62, "r²SCAN": 15.9, "PBEsol": 2.63, "PBEsol on the mesh": 2.66}, "core's_part_of_a_in_HSE06_MHz": -22.1, "axial_b_MHz": {"HSE06": 23.1, "DD-PBE0": 23.0, "r²SCAN": 22.8, "PBEsol": 20.2, "PBEsol on the mesh": 20.1}, "principal_values_in_HSE06_MHz": [53.4, -16.4, -15.5], "axis_of_b_in_HSE06": "0.57 -0.53 0.63", "quadrupole_coupling_eQVzz/h_MHz": {"HSE06": 5.08, "DD-PBE0": 5.05, "r²SCAN": 4.88, "PBEsol": 4.53, "PBEsol on the mesh": 4.53}, "η_in_HSE06": 0.05}, {"nucleus": "¹¹⁵In", "count": 1, "place_Å": "-0.14 -2.52 1.26", "from_the_nearest_atom_with_the_most_spin_Å": 3.25, "neighbours": "5 O at 2.09 to 2.20 Å and 1 N at 2.45 Å", "spin_on_each_atom": {"HSE06": 0.025, "DD-PBE0": 0.025, "r²SCAN": 0.026, "PBEsol": 0.031, "PBEsol on the mesh": 0.032}, "spin_in_its_sphere_in_HSE06": {"s": 0.006, "p": 0.011, "d": 0.008}, "isotropic_a_MHz": {"HSE06": 151, "DD-PBE0": 153, "r²SCAN": 193, "PBEsol": 283, "PBEsol on the mesh": 302}, "axial_b_MHz": {"HSE06": 17.0, "DD-PBE0": 17.1, "r²SCAN": 16.9, "PBEsol": 18.5, "PBEsol on the mesh": 18.3}, "principal_values_in_HSE06_MHz": [185, 135, 133], "axis_of_b_in_HSE06": "-0.07 0.81 -0.58", "quadrupole_coupling_eQVzz/h_MHz": {"HSE06": 173, "DD-PBE0": 172, "r²SCAN": 161, "PBEsol": 159, "PBEsol on the mesh": 159}, "η_in_HSE06": 0.2}, {"nucleus": "¹¹⁵In", "count": 1, "place_Å": "2.48 0.36 1.29", "from_the_nearest_atom_with_the_most_spin_Å": 2.45, "neighbours": "5 O at 2.09 to 2.20 Å and 1 N at 2.45 Å", "spin_on_each_atom": {"HSE06": 0.023, "DD-PBE0": 0.024, "r²SCAN": 0.024, "PBEsol": 0.029, "PBEsol on the mesh": 0.028}, "spin_in_its_sphere_in_HSE06": {"s": 0.003, "p": 0.012, "d": 0.009}, "isotropic_a_MHz": {"HSE06": 82.9, "DD-PBE0": 84.2, "r²SCAN": 109, "PBEsol": 174, "PBEsol on the mesh": 159}, "axial_b_MHz": {"HSE06": 17.0, "DD-PBE0": 17.1, "r²SCAN": 17.0, "PBEsol": 18.9, "PBEsol on the mesh": 18.7}, "principal_values_in_HSE06_MHz": [117, 67.1, 64.8], "axis_of_b_in_HSE06": "0.78 -0.06 0.62", "quadrupole_coupling_eQVzz/h_MHz": {"HSE06": 252, "DD-PBE0": 251, "r²SCAN": 238, "PBEsol": 235, "PBEsol on the mesh": 235}, "η_in_HSE06": 0.07}, {"nucleus": "¹¹⁵In", "count": 1, "place_Å": "-0.23 0.15 -2.28", "from_the_nearest_atom_with_the_most_spin_Å": 2.4, "neighbours": "4 O at 2.06 to 2.12 Å and 2 N at 2.34 to 2.40 Å", "spin_on_each_atom": {"HSE06": 0.009, "DD-PBE0": 0.009, "r²SCAN": 0.009, "PBEsol": 0.012, "PBEsol on the mesh": 0.011}, "spin_in_its_sphere_in_HSE06": {"s": -0.002, "p": -0.002, "d": 0.006}, "isotropic_a_MHz": {"HSE06": -34.9, "DD-PBE0": -33.1, "r²SCAN": -27.3, "PBEsol": -5.82, "PBEsol on the mesh": -6.98}, "axial_b_MHz": {"HSE06": 5.79, "DD-PBE0": 5.78, "r²SCAN": 5.64, "PBEsol": 5.68, "PBEsol on the mesh": 5.6}, "principal_values_in_HSE06_MHz": [-42.9, -38.5, -23.3], "axis_of_b_in_HSE06": "0.67 0.72 -0.18", "quadrupole_coupling_eQVzz/h_MHz": {"HSE06": 489, "DD-PBE0": 489, "r²SCAN": 473, "PBEsol": 484, "PBEsol on the mesh": 485}, "η_in_HSE06": 0.2}, {"nucleus": "¹¹⁵In", "count": 1, "place_Å": "-0.24 2.81 1.27", "from_the_nearest_atom_with_the_most_spin_Å": 2.75, "neighbours": "5 O at 2.08 to 2.17 Å", "spin_on_each_atom": {"HSE06": 0.005, "DD-PBE0": 0.005, "r²SCAN": 0.006, "PBEsol": 0.009, "PBEsol on the mesh": 0.009}, "spin_in_its_sphere_in_HSE06": {"s": 0.001, "p": 0.001, "d": 0.001}, "isotropic_a_MHz": {"HSE06": 21.6, "DD-PBE0": 22.1, "r²SCAN": 33.6, "PBEsol": 56.3, "PBEsol on the mesh": 65.4}, "axial_b_MHz": {"HSE06": 2.53, "DD-PBE0": 2.58, "r²SCAN": 2.85, "PBEsol": 3.8, "PBEsol on the mesh": 3.8}, "principal_values_in_HSE06_MHz": [26.7, 19.3, 18.9], "axis_of_b_in_HSE06": "-0.16 0.77 0.62", "quadrupole_coupling_eQVzz/h_MHz": {"HSE06": 233, "DD-PBE0": 232, "r²SCAN": 218, "PBEsol": 218, "PBEsol on the mesh": 218}, "η_in_HSE06": 0.17}, {"nucleus": "¹¹⁵In", "count": 1, "place_Å": "-2.90 -0.11 1.30", "from_the_nearest_atom_with_the_most_spin_Å": 3.58, "neighbours": "5 O at 2.09 to 2.18 Å", "spin_on_each_atom": {"HSE06": 0.004, "DD-PBE0": 0.004, "r²SCAN": 0.004, "PBEsol": 0.006, "PBEsol on the mesh": 0.006}, "spin_in_its_sphere_in_HSE06": {"p": 0.001, "d": 0.001}, "isotropic_a_MHz": {"HSE06": 9.7, "DD-PBE0": 9.91, "r²SCAN": 15.5, "PBEsol": 24.7, "PBEsol on the mesh": 20.2}, "axial_b_MHz": {"HSE06": 1.74, "DD-PBE0": 1.77, "r²SCAN": 1.99, "PBEsol": 2.69, "PBEsol on the mesh": 2.63}, "principal_values_in_HSE06_MHz": [13.2, 8.13, 7.79], "axis_of_b_in_HSE06": "0.78 -0.08 -0.62", "quadrupole_coupling_eQVzz/h_MHz": {"HSE06": 317, "DD-PBE0": 317, "r²SCAN": 301, "PBEsol": 302, "PBEsol on the mesh": 302}, "η_in_HSE06": 0.07}, {"nucleus": "¹⁷O", "count": 1, "place_Å": "1.26 -1.11 2.21", "from_the_nearest_atom_with_the_most_spin_Å": 2.82, "neighbours": "4 In at 2.12 to 2.23 Å", "spin_on_each_atom": {"HSE06": 0.022, "DD-PBE0": 0.023, "r²SCAN": 0.024, "PBEsol": 0.028, "PBEsol on the mesh": 0.029}, "spin_in_its_sphere_in_HSE06": {"p": 0.018}, "isotropic_a_MHz": {"HSE06": -0.43, "DD-PBE0": -0.39, "r²SCAN": -2.06, "PBEsol": -0.19, "PBEsol on the mesh": -0.37}, "core's_part_of_a_in_HSE06_MHz": 3.19, "axial_b_MHz": {"HSE06": -4.02, "DD-PBE0": -4.05, "r²SCAN": -4.17, "PBEsol": -4.58, "PBEsol on the mesh": -4.6}, "principal_values_in_HSE06_MHz": [-8.47, 3.89, 3.28], "axis_of_b_in_HSE06": "0.64 0.77 0.02", "quadrupole_coupling_eQVzz/h_MHz": {"HSE06": -1.76, "DD-PBE0": -1.75, "r²SCAN": -1.71, "PBEsol": -1.7, "PBEsol on the mesh": -1.68}, "η_in_HSE06": 0.76}], "agreement_between_methods": {"about": "Each is against HSE06. The overlap is 1 − Σ|s − s′|/Σ(|s| + |s′|) over all atoms, and is 1 where their spins are the same. The counts and the mean are over the shells above that have a principal value of 5 MHz or more in HSE06, and the mean is of the changes' sizes, in the principal value whose axis lies nearest to that of HSE06's largest. DD-PBE0 has nearly HSE06's share of exact exchange in this host, so their agreement is little test.", "DD-PBE0": {"overlap_of_the_atoms'_spins": 1.0, "shells_with_the_same_sign_of_a": "8 of 8", "same_strongest_shell": true, "mean_change_in_the_largest_principal_value_percent": 2}, "r²SCAN": {"overlap_of_the_atoms'_spins": 0.98, "shells_with_the_same_sign_of_a": "8 of 8", "same_strongest_shell": true, "mean_change_in_the_largest_principal_value_percent": 26}, "PBEsol": {"overlap_of_the_atoms'_spins": 0.93, "shells_with_the_same_sign_of_a": "8 of 8", "same_strongest_shell": true, "mean_change_in_the_largest_principal_value_percent": 68}}, "host_crystal": {"space_group": "Ia-3", "primitive_cell_Å": ["5.0785 5.0785 5.0785", "5.0785 -5.0785 -5.0785", "-5.0785 5.0785 -5.0785"], "supercell_matrix": [[-1, 1, 0], [-1, -1, -2], [-1, -2, -1]], "nearest_image_Å": 14.4}, "run_times": ["a rough start in PBEsol or PBEsol+U, an HSE06 relaxation, and the couplings in HSE06 and then in the three other methods, and in PBEsol on a mesh, in VASP (160 atoms): 14,358 s on 32 vCPUs (AMD EPYC)."]}